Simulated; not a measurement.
{"formula": "PrMnSi2", "space_group": "Cmcm", "property": "plasma frequency and Fermi velocity", "method": {"name": "r²SCAN", "program": "Our DFT code and BoltzTraP2 26.3.1", "known_error": "In our tests on 28 metals, its plasma frequencies missed the measured ones by 13% in the median and were mostly too high, most of all in the magnets Fe and FeSn, at 1.7 and 2.6 times the measured."}, "notes": ["BoltzTraP2 interpolated the bands from 3850 irreducible k-points. The sums over the Fermi surface are at 300 K, without spin–orbit coupling, averaged over magnetic domains. The plasma frequency is Drude's, unscreened. All electrons are taken to have one mean free path λ, which isn't calculated. Correlations that make electrons heavier are left out.", "These are the figures of the magnetic order that is given, and can change much with that order.", "The remaining notes are on the crystal's structure and ground state.", "Pr is calculated as trivalent, with its 4f electrons held in the core, so their moment and levels are left out. Its PAW file is pslibrary's, regenerated with an added f projector that was set by agreement with VASP.", "r²SCAN can give a metal moments that are too large, or that the real one lacks, and can choose the wrong order."], "caution": "The crystal's structure or ground state is in some doubt; see the notes after the results.", "structure": {"cell": {"a": 4.197, "b": 17.581, "c": 4.095}, "sites": [["Pr", "4c", 0, 0.1001, 0.25], ["Mn", "4c", 0, 0.7507, 0.25], ["Si", "4c", 0, 0.3271, 0.25], ["Si", "4c", 0, 0.4654, 0.25]], "relaxed_in": "r²SCAN", "starting_structure": "a calculated one from the Materials Project"}, "values": {"plasma_frequency_eV": 1.84, "rms_fermi_velocity_1e5_m_per_s": 2.82, "resistivity_times_mean_free_path_1e-16_ohm_m2": 44.1, "lowest_plasma_frequency_eV": 1.56, "highest_plasma_frequency_eV": 2.09, "resistivity_times_mean_free_path_along_best_axis_1e-16_ohm_m2": 35.0, "resistivity_times_mean_free_path_along_worst_axis_1e-16_ohm_m2": 58.8}, "ground_state": {"method": "r²SCAN", "program": "our DFT code", "energy_above_hull_meV_per_atom": 0, "magnetic_order_without_4f_moments": "antiferromagnetic"}, "notes_on_the_results": {"notes": ["The plasma frequency is 2.09 eV along c, 1.84 along a and 1.56 along b, with a root mean square of 1.84. On their own k-mesh, these sums have 0.31 states per eV and atom at the Fermi level.", "The resistivity times λ is 35.0 × 10⁻¹⁶ Ω m² along c, 44.6 along a and 58.8 along b, with a harmonic mean of 44.1.", "The remaining notes are on the crystal's structure and ground state.", "Learned potentials relaxed some other structures of this formula and put them higher, and DFT didn't calculate them, so one may still be lower.", "In its magnetic order, a distortion shifts atoms by up to 0.04 Å, which is averaged out in the structure that is given."]}, "run_times": {"this_property": ["Our DFT code, r²SCAN single point with band energies, 17 runs (16 atoms, 384 k-points, spin-polarised): from 32 s (bands at 72 k-points) to 89 s (bands at 550 k-points) on 16 vCPUs (AMD EPYC), summing to 17 min.", "BoltzTraP2, band interpolation and Boltzmann transport, 4 runs (16 atoms): from 3 s (12 bands, 72 irreducible k-points) to 10 s (14 bands, 1,413 irreducible k-points) on 4 vCPUs (AMD EPYC), summing to 22 s.", "BoltzTraP2, band interpolation and Boltzmann transport (16 atoms, 14 bands, 3,850 irreducible k-points): 42 s on 32 vCPUs (AMD EPYC).", "Together these used 4.9 vCPU-hours."]}}